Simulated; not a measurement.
{"formula": "Zr6AlSn", "space_group": "P4/mmm", "property": "Mössbauer parameters", "of": {"nucleus": "119Sn"}, "method": {"name": "r²SCAN", "program": "dft", "known_error": "In our tests its isomer shifts missed 27 measured ones by 0.12 mm/s on average, and its splittings were typically a quarter off, and too large for tin(II)."}, "notes": ["The parameters are for atoms at rest. Velocities are for the γ ray of 23.87 keV. The splitting has the sign of eQVzz, for the excited level's tabulated quadrupole moment Q of −132 mb (Stone, IAEA, INDC(NDS)-0833, 2021).", "The isomer shift is against CaSnO₃ or SnO₂, from the density at the nucleus by a straight line that is fitted to the measured shifts of 27 sites. How well it ranks similar crystals hasn't been tested.", "Spin–orbit coupling is left out, which can move the gradients at and beside Sn. In our tests it moved some heavy elements' by next to nothing, and Bi's in Bi₂Se₃ by over half."], "caution": "The crystal's structure or ground state is in some doubt; see the notes after the results.", "values": {"sites": {"Sn": {"isomer_shift_mm_per_s": 1.49, "quadrupole_splitting_mm_per_s": 0.1, "Vzz_1e21_V_per_m2": -1.21, "asymmetry": 0, "Vzz_axis": "along c"}}}, "structure": {"cell": {"a": 4.374, "c": 9.032}, "sites": [["Zr", "1a", 0, 0, 0], ["Zr", "1b", 0, 0, 0.5], ["Zr", "4i", 0, 0.5, 0.2406], ["Al", "1c", 0.5, 0.5, 0], ["Sn", "1d", 0.5, 0.5, 0.5]], "relaxed_in": "r²SCAN", "starting_structure": "a guess, made by putting other elements into another crystal's structure, and relaxing or resizing it with learned potentials"}, "ground_state": {"method": "r²SCAN", "program": "dft", "energy_above_hull_meV_per_atom": 25, "magnetic_order": "none"}, "notes_on_the_results": {"notes": ["By Löwdin's projections, Sn's valence shell holds 1.30 s and 3.21 p electrons, of which the p orbital along the axis of Vzz holds 1.09 electrons, and the two across it 1.06 each on average. These counts move charge from anions to cations, so they compare only between sites with like neighbours, and to about 0.03 electron. In our tests an imbalance of under 0.2 electron followed the gradient poorly. In a few test crystals an s electron was worth about +3.6 mm/s of shift, and a p electron −0.4.", "The remaining notes are on the crystal's structure and ground state.", "Learned potentials relaxed some other structures of this formula and put them higher, and DFT didn't calculate them, so one may still be lower."]}, "run_times": {"this_property": ["r²SCAN single point with electric field gradients (8 atoms, 2,366 k-points): 9 s on 16 vCPUs (AMD EPYC).", "r²SCAN single point with electric field gradients (8 atoms, 1,152 k-points): 19 s on 4 vCPUs (AMD EPYC).", "r²SCAN single point (8 atoms, 512 k-points): 16 s on 4 vCPUs (AMD EPYC).", "Together these used 4.7 vCPU-minutes."]}}